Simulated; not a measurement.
{"formula": "La2FeInO6", "space_group": "P2_1/c", "property": "effective masses", "method": {"name": "r²SCAN+U without spin–orbit coupling or phonons, as the bare bands' conductivity masses, averaged over each edge's carriers at 300 K", "program": "The DFT code and BoltzTraP2 26.3.1"}, "notes": ["A carrier's mass is the harmonic mean over directions.", "The distance to the next band is the least at one k-point, among the states within 0.1 eV of the edge.", "The masses are averaged over magnetic domains.", "Spin–orbit coupling on its heavy atoms can change the masses markedly.", "The moments are held in their order, which a real crystal may have lost at 300 K. Another order, even of nearly the same energy, can halve or double a heavy mass.", "These masses can depend strongly on the U, and with the same U two codes differed by a quarter in one of our tests. Real carriers in such a crystal may hop as small polarons, which are left out.", "The remaining notes are on the crystal's structure and ground state.", "In our tests on oxides, the gap in r²SCAN with a U missed measured ones by 0.5 eV on average, and was about as often too wide as too narrow.", "r²SCAN+U can choose the wrong magnetic order, or give one to a crystal that really has none."], "caution": "Some of these results are doubtful; see the notes after them.", "values": {"electron_mass_mₑ": 26, "electron_masses_by_direction_mₑ": {"at 4° from the normal to the ab plane": 23, "along b": 26, "at 4° from a": 28}, "electron_density_of_states_mass_mₑ": 14, "effective_density_of_conduction_states_at_300_K_per_cm3": 1.3e+21, "distance_to_the_next_conduction_band_of_its_spin_eV": 0.0, "hole_mass_mₑ": 1.3, "hole_masses_by_direction_mₑ": {"normal to the ab plane": 0.92, "along b": 1.5, "along a": 1.6}, "hole_density_of_states_mass_mₑ": 2.5, "effective_density_of_valence_states_at_300_K_per_cm3": 9.9e+19, "distance_to_the_next_valence_band_of_its_spin_eV": 0.16}, "structure": {"cell": {"a": 5.649, "b": 5.79, "c": 9.871, "beta": 125.18}, "sites": [["La", "4e", 0.2622, 0.0473, 0.7501], ["Fe", "2a", 0, 0, 0], ["In", "2d", 0.5, 0, 0.5], ["O", "4e", 0.1445, 0.0318, 0.2417], ["O", "4e", 0.2483, 0.7113, 0.0533], ["O", "4e", 0.339, 0.1964, 0.0504]], "relaxed_in": "r²SCAN+U (U = 2.5 eV on Fe)", "starting_structure": "a guess, made by putting other elements into a known structure and scaling its cell"}, "ground_state": {"method": "r²SCAN+U", "program": "dft", "energy_above_hull_meV_per_atom": 24, "magnetic_order": "antiferromagnetic"}, "notes_on_the_results": {"notes": ["The magnetic cell is twice as large as the crystal's primitive cell. That folds the bands, so the next band can be the same one, brought from another wavevector."], "on_the_method": {"known_error": "We have no test on magnets or on bands as narrow as its electrons', whose masses depend strongly on the functional and the U, and whose real carriers often hop as small polarons."}}, "run_times": {"this_property": ["r²SCAN+U single point with band energies, 7 runs (40 atoms, 96 k-points, spin-polarised): from 98 s (bands at 50 k-points) to 5.5 min (bands at 262 k-points) on 16 vCPUs (AMD EPYC), summing to 26 min.", "BoltzTraP2, band interpolation and Boltzmann transport (40 atoms, 18 bands, 569 irreducible k-points): 4 s on 4 vCPUs (AMD EPYC).", "Together these used 7.0 vCPU-hours."]}}